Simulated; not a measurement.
{"title": "H₂O adding across the Si–N back bond of (*NH)(*O)₂SiF, on α-cristobalite SiO₂(101) with 4.9 single silanols per nm²", "sort": "addition across a back bond", "process": "chemical etching, by neutral molecules or atoms in a vacuum, with no ions, light or solvent", "equation": "(*NH)(*O)₂SiF + H₂O(g) → (*O)₂SiF(OH)···*NH₂", "notation": "A star marks an atom that is bound to the rest of the solid, a dot a dangling bond, and (g) one molecule or atom in the gas.", "surface": "α-cristobalite SiO₂(101) with 4.9 single silanols per nm². NH took the place of one of the O atoms that bind the reacting atom to the solid. On the reacting Si atom, F took the place of OH.", "molecules": ["H₂O, water"], "series": [{"series": "A molecule breaks one of a surface atom's bonds (the proton's relay: none; the surface: α-cristobalite SiO₂(101) with 4.9 single silanols per nm²; the site: 1; the bond: to *NH (a back bond); the atom's end groups: F; the atom's bonds to the solid: 3; the atom's replaced neighbours: 1 NH)", "what_changes": "the etchant", "here": "H₂O"}, {"series": "A molecule breaks one of a surface atom's bonds (the etchant: H₂O; the proton's relay: none; the surface: α-cristobalite SiO₂(101) with 4.9 single silanols per nm²; the site: 1; the atom's end groups: F; the atom's bonds to the solid: 3; the atom's replaced neighbours: 1 NH; the kind of bond: one to the solid)", "what_changes": "the bond", "here": "to *NH (a back bond)"}, {"series": "A molecule breaks one of a surface atom's bonds (the etchant: H₂O; the proton's relay: none; the surface: α-cristobalite SiO₂(101) with 4.9 single silanols per nm²; the site: 1; the atom's end groups: F; the atom's bonds to the solid: 3; the kind of bond: one to the solid)", "what_changes": "the atom's replaced neighbours, and where an atom has unlike bonds the one that breaks", "here": "1 NH, bond to *NH (a back bond)"}], "method": {"slab": "The slab was cut from the bulk crystal, with two sheets of tetrahedra. Its lowest layers are held at the bulk's places, and their cut bonds are capped with H. Its top was annealed with the learned potential PET-MAD-S 1.6, and r²SCAN+rVV10 then chose among several forms. For this record DFT relaxed all but the 40 held atoms of the slab's 112 (Si₃₂NH₁₆O₆₂F), in a periodic cell of 12.86 by 12.86 Å at 99° (1.63 nm²) that is 22.5 Å high.", "dft": "Plane-wave PAW DFT, with a cutoff of 570 eV (around which the plane waves fade out), the Γ point alone, Gaussian smearing of 0.01 eV and a dipole correction. Each gas is one molecule in a box, at the same cutoff. Structures were converged on r²SCAN+rVV10's own forces, to 0.03 eV/Å unless a doubt says otherwise, by our optimiser, in which a learned potential only chooses the next point. Each energy is then a single point with a search for lower electronic states, magnetic ones included. The values in HSE06-D3(BJ), rev-vdW-DF2, RPBE and ωB97M-V are such single points on r²SCAN+rVV10's structures, and not those methods' own minima or saddles. RPBE has no dispersion term, so can put a state that dispersion binds, as it does a large adsorbed molecule, far too high.", "search": "Paths were searched with the potential PET-MAD (PET-MAD-S 1.6, learned from r²SCAN without spin), with D3(BJ) added. From 1 choice of reacting atoms it relaxed 175 poses with the bonds half made, tried to climb from 5 of them to saddles, and drove the bonds from 16 other starts, and found 21 paths, repeats included. 4 of the lowest paths were then tried in DFT. The record gives one that runs downhill from the gas if there is one, and otherwise the lowest, preferring those without side reactions. Each saddle has a negative curvature in DFT, and was followed down on both sides. A lower path, or another reaction altogether, may exist. Any barrier between the gas and the path's start wasn't searched for in DFT. Beside those counts, a second search from 22 new starts, with another learned potential, offered DFT one further path. The lowest product was also sought by a second search, from new starts.", "clusters": "A value “on a cluster” is the slab's in ωB97M-V, plus the named method's less ωB97M-V's on H8FNO3Si2, which is cut from each structure around the reacting atoms, with H on its 5 cut bonds. A gas is its own cluster. Those runs are the DFT code's, all-electron and scalar-relativistic, with the functionals in x2c-TZVPPall with added diffuse functions, and with no counterpoise correction. CCSD(T) is on restricted Hartree–Fock orbitals, with a frozen core and frozen natural orbitals, in x2c-TZVPPall, and MP2 adds the step to x2c-QZVPPall with diffuse functions, without extrapolating. Whatever the cluster leaves out, such as most of a molecule's binding by dispersion, stays the hybrid's. As a test of the cut, the change from r²SCAN+rVV10 to ωB97M-V in the barrier differs by 0.04 eV between cluster and slab, or 3% of that value.", "zero_point_terms": "They are harmonic, from the vibrations of 10 atoms at and around the reacting bonds, with all the others held.", "warnings": "The optimiser's points go through the program's interface for dynamics, which can warn of a trajectory's energy whenever the search jumps to an unrelated structure. A real change of electronic state at a given structure shows against its single point, and is then listed as a doubt."}, "known_errors": ["Where 17 saddles from the same search were set against experiments, mostly for small molecules on silicon and metals, r²SCAN+rVV10's energy from the gas was off by 0.38 eV on average (70% of their mean size), and too low in 16. Against seven measured activation energies of eliminations from silanes, halodisilanes and germanes in the gas, r²SCAN+rVV10 with zero-point terms was off by 0.18 eV on average (8%), and missed our mark on the changes between like reactions (0.28 eV off, or about 100% of their mean size). On those molecules ωB97M-V (7%) and CCSD(T) (5%) met our marks. The highest step of one atom's removal didn't predict the measured activation energies of eight whole etches of Si and SiO₂, and missed our mark. Three of those, all by halogens or their atoms, had a stage for which no path to a stable product was found, and the other five were off by 0.8 eV on average (about 80%).", "In a random 44 steps with a whole barrier, a harder search from another seed moved that by a mean 0.04 eV (3%), and lowered no highest saddle by over 0.05 eV, but in two it found only a barrier 0.3 or 0.5 eV (5 or 48%) higher. Of eight with a partial or stray path, it lowered one by 1.05 eV (75% of those barriers' mean). Of 11 with no barrier, it gave a saddle in one. ", "Energies are electronic ones, extrapolated to no smearing, with no zero-point, thermal or entropy terms and no spin–orbit coupling. They hold for this slab and coverage, and the slab's size wasn't varied for this case."], "reacting_bonds": {"mechanism_searched": "The reacting Si atom gains OH, and its N gains H. As in like steps, those two may keep a dative bond (···).", "site_and_mechanism": "directly", "bonds_to_form": ["Si81–O113", "N85–H114"], "bonds_to_break": ["O113–H114"], "bonds_free_to_break_or_stay": ["Si81–N85"]}, "outcome": "One saddle was found on the path.", "values": [{"quantity": "barrier", "definition": "The energy of the saddle less that of the adsorbed complex. The path itself starts 0.07 eV above the latter, and no barrier between those two was calculated.", "eV": {"r²SCAN+rVV10": 1.52, "CCSD(T) on a cluster": 1.71, "HSE06-D3(BJ)": 1.58, "rev-vdW-DF2": 1.46, "RPBE": 1.57, "ωB97M-V": 1.63}, "agreement": "The slab's 4 methods with dispersion span 0.17 eV, or 11% of r²SCAN+rVV10's value.", "zero_point_term_to_add_eV": {"r²SCAN+rVV10": -0.09}}, {"quantity": "saddle's energy from the gas", "definition": "The energy of the saddle less that of the reactants apart. It's negative where the saddle lies below the gas's level.", "eV": {"r²SCAN+rVV10": 0.83, "CCSD(T) on a cluster": 1.09, "HSE06-D3(BJ)": 0.93, "rev-vdW-DF2": 0.83, "RPBE": 1.24, "ωB97M-V": 1.0}, "agreement": "The slab's 4 methods with dispersion agree on the sign, and span 0.17 eV, or 20% of r²SCAN+rVV10's value. RPBE, without dispersion, has the same sign as r²SCAN+rVV10.", "zero_point_term_to_add_eV": {"r²SCAN+rVV10": 0.01}}, {"quantity": "reverse barrier", "definition": "The energy of the saddle less that of the path's end.", "eV": {"r²SCAN+rVV10": 1.08, "CCSD(T) on a cluster": 1.18, "HSE06-D3(BJ)": 1.05, "rev-vdW-DF2": 0.94, "RPBE": 0.82, "ωB97M-V": 1.16}, "agreement": "The slab's 4 methods with dispersion span 0.22 eV, or 20% of r²SCAN+rVV10's value.", "zero_point_term_to_add_eV": {"r²SCAN+rVV10": -0.16}}, {"quantity": "adsorption energy", "definition": "The energy of the adsorbed complex less that of the reactants apart. It's negative where the gas binds, before it reacts. Only places near the reacting sites were searched.", "eV": {"r²SCAN+rVV10": -0.68, "CCSD(T) on a cluster": -0.62, "HSE06-D3(BJ)": -0.65, "rev-vdW-DF2": -0.63, "RPBE": -0.33, "ωB97M-V": -0.62}, "agreement": "The slab's 4 methods with dispersion agree on the sign, and span 0.06 eV, or 9% of r²SCAN+rVV10's value. RPBE, without dispersion, has the same sign as r²SCAN+rVV10.", "zero_point_term_to_add_eV": {"r²SCAN+rVV10": 0.1}}, {"quantity": "reaction energy", "definition": "The energy of the path's end less that of the reactants apart. It's negative where the step releases energy. The product is the minimum in which this path ends, and may not be the lowest.", "eV": {"r²SCAN+rVV10": -0.24, "CCSD(T) on a cluster": -0.09, "HSE06-D3(BJ)": -0.12, "rev-vdW-DF2": -0.11, "RPBE": 0.42, "ωB97M-V": -0.15}, "agreement": "The slab's 4 methods with dispersion agree on the sign, and span 0.13 eV, or 54% of r²SCAN+rVV10's value. RPBE, without dispersion, has the opposite sign to r²SCAN+rVV10.", "zero_point_term_to_add_eV": {"r²SCAN+rVV10": 0.17}}], "rate_constants": {"about": "log₁₀ of rates in s⁻¹ over one saddle at one site, by harmonic transition-state theory. Each takes its method's energies, and r²SCAN+rVV10's quantum vibrations of the atoms that the zero-point terms cover, with those under 50 cm⁻¹ raised to that. The spread is that of the methods with dispersion. It isn't the whole error, since tunnelling, other paths, anharmonic motion and the other atoms' entropy are left out. None is given where a barrier is too low for the theory, or from a molecule that the method binds by under 3kT. They haven't been checked against measurements, and aren't rates of growth or etching.", "tables": [{"of": "From the gas over the saddle. It's for a free site and an ideal gas at 1 Torr, and holds while adsorbed molecules mostly desorb again. None is given where they would mostly fill the site.", "rates": [{"celsius": 25, "log10_per_second": {"r²SCAN+rVV10": -12.0, "CCSD(T) on a cluster": -16.3, "HSE06-D3(BJ)": -13.6, "rev-vdW-DF2": -12.0, "RPBE": -18.9, "ωB97M-V": -14.9}, "spread_in_decades": 4.3}, {"celsius": 250, "log10_per_second": {"r²SCAN+rVV10": -6.2, "CCSD(T) on a cluster": -8.6, "HSE06-D3(BJ)": -7.0, "rev-vdW-DF2": -6.1, "RPBE": -10.1, "ωB97M-V": -7.8}, "spread_in_decades": 2.5}, {"celsius": 600, "log10_per_second": {"r²SCAN+rVV10": -2.9, "CCSD(T) on a cluster": -4.4, "HSE06-D3(BJ)": -3.4, "rev-vdW-DF2": -2.9, "RPBE": -5.2, "ωB97M-V": -3.9}, "spread_in_decades": 1.5}]}, {"of": "From the adsorbed complex over the saddle. The molecule can desorb instead, so this doesn't rank gases by how readily they react.", "rates": [{"celsius": 25, "log10_per_second": {"r²SCAN+rVV10": -12.0, "CCSD(T) on a cluster": -15.2, "HSE06-D3(BJ)": -13.0, "rev-vdW-DF2": -11.0, "RPBE": -12.9, "ωB97M-V": -13.8}, "spread_in_decades": 4.2}, {"celsius": 250, "log10_per_second": {"r²SCAN+rVV10": -1.8, "CCSD(T) on a cluster": -3.6, "HSE06-D3(BJ)": -2.3, "rev-vdW-DF2": -1.2, "RPBE": -2.3, "ωB97M-V": -2.8}, "spread_in_decades": 2.4}, {"celsius": 600, "log10_per_second": {"r²SCAN+rVV10": 3.6, "CCSD(T) on a cluster": 2.5, "HSE06-D3(BJ)": 3.3, "rev-vdW-DF2": 4.0, "RPBE": 3.3, "ωB97M-V": 3.0}, "spread_in_decades": 1.5}]}, {"of": "Backwards from the path's end over the saddle.", "rates": [{"celsius": 25, "log10_per_second": {"r²SCAN+rVV10": -2.9, "CCSD(T) on a cluster": -4.5, "HSE06-D3(BJ)": -2.4, "rev-vdW-DF2": -0.6, "RPBE": 1.5, "ωB97M-V": -4.2}, "spread_in_decades": 3.9}, {"celsius": 250, "log10_per_second": {"r²SCAN+rVV10": 4.0, "CCSD(T) on a cluster": 3.0, "HSE06-D3(BJ)": 4.3, "rev-vdW-DF2": 5.3, "RPBE": 6.5, "ωB97M-V": 3.2}, "spread_in_decades": 2.3}, {"celsius": 600, "log10_per_second": {"r²SCAN+rVV10": 7.7, "CCSD(T) on a cluster": 7.1, "HSE06-D3(BJ)": 7.9, "rev-vdW-DF2": 8.5, "RPBE": 9.2, "ωB97M-V": 7.2}, "spread_in_decades": 1.4}]}]}, "notes": ["A separate search over sites and conformers found no product of this equation alone that lies more than 0.05 eV below this path's."], "states": {"about": "All of these are r²SCAN+rVV10's, unless a key names another method. An atom's number is its place in the cell, and a bonded neighbour is any atom within about 1.3 times the sum of the covalent radii, which at a saddle can be a mere contact. Energies count from the surface before the step, with any arriving gas far away. An imaginary wavenumber is from DFT's curvature along a direction that the optimiser's model gave, so its size is a lower limit. Stiff vibrations are the harmonic ones above 1300 cm⁻¹, of the atoms around the reacting bonds alone. A slab's gap and edges are those of the whole thin slab at its k-points, surface states and underside included, so they aren't the material's own. Where a molecule has no bound empty level, its LUMO is a state of its box. The dipole is the whole cell's, and is positive where its positive end is on top.", "in_order": [{"state": "the surface before the step", "is": "a minimum", "lengths_Å": {"Si81–N85": 1.69}, "stiff_vibrations_per_cm": [3551], "bonded_neighbours_Å": {"Si81": "F112 1.59, O78 1.62, O57 1.62, N85 1.69", "N85": "H111 1.01, Si81 1.69, Si61 1.70"}, "bader_charges_e": {"Si81": 3.34, "N85": -2.0}, "gap_eV": {"r²SCAN+rVV10": 5.98, "HSE06-D3(BJ)": 6.91}, "band_edges_from_the_vacuum_eV": {"r²SCAN+rVV10": {"highest_filled": -7.41, "lowest_empty": -1.43}, "HSE06-D3(BJ)": {"highest_filled": -8.2, "lowest_empty": -1.29}}, "dipole_e_Å": 0.06, "angles_deg": {"Si81–N85–Si61": 134}}, {"state": "the arriving gas", "is": "a molecule of H₂O", "lengths_Å": {"O113–H114": 0.96}, "stiff_vibrations_per_cm": [1643, 3811, 3912], "bonded_neighbours_Å": {"O113": "H114 0.96, H115 0.96", "H114": "O113 0.96"}, "bader_charges_e": {"O113": -1.14, "H114": 0.57}, "homo_lumo_gap_eV": {"r²SCAN+rVV10": 7.22, "HSE06-D3(BJ)": 7.97}}, {"state": "the adsorbed complex", "is": "a minimum off the path, the lowest that was found with the gas whole, which may lie at another site", "energy_eV": -0.68, "lengths_Å": {"O113–H114": 0.96, "O113–H102": 1.7, "H114–F112": 2.06}, "stiff_vibrations_per_cm": [1674, 3555, 3696, 3828], "bonded_neighbours_Å": {"H102": "O98 0.99", "F112": "Si81 1.60", "O113": "H114 0.96, H115 0.97", "H114": "O113 0.96"}, "bader_charges_e": {"H102": 0.66, "F112": -0.88, "O113": -1.18, "H114": 0.6, "sum over the atoms from the gas": 0.03}, "gap_eV": {"r²SCAN+rVV10": 6.03, "HSE06-D3(BJ)": 6.98}, "dipole_e_Å": -0.04}, {"state": "the path's start", "is": "a minimum", "energy_eV": -0.62, "lengths_Å": {"Si81–O113": 3.91, "N85–H114": 4.79, "O113–H114": 0.97, "Si81–N85": 1.69}}, {"state": "the saddle", "is": "a saddle", "energy_eV": 0.83, "lengths_Å": {"Si81–O113": 1.89, "N85–H114": 1.26, "O113–H114": 1.25, "Si81–N85": 1.84}, "angles_deg": {"H114–O113–Si81": 76, "N85–Si81–O113": 76, "O113–H114–N85": 131, "Si81–N85–H114": 77}, "imaginary_wavenumber_per_cm": 1098, "stiff_vibrations_per_cm": [1527, 1819, 3445, 3815], "bonded_neighbours_Å": {"Si81": "F112 1.62, O78 1.63, O57 1.69, O113 1.89, N85 1.84", "N85": "H111 1.02, H114 1.26, Si61 1.75, Si81 1.84", "O113": "H115 0.96, H114 1.25, Si81 1.89", "H114": "O113 1.25, N85 1.26"}, "bader_charges_e": {"Si81": 3.34, "N85": -1.86, "O113": -1.31, "H114": 0.57, "sum over the atoms from the gas": -0.15}, "gap_eV": {"r²SCAN+rVV10": 6.1, "HSE06-D3(BJ)": 7.1}, "dipole_e_Å": -0.04}, {"state": "the path's end", "is": "a minimum", "energy_eV": -0.24, "lengths_Å": {"Si81–O113": 1.66, "N85–H114": 1.02, "O113–H114": 2.91, "Si81–N85": 2.05}, "stiff_vibrations_per_cm": [1587, 3394, 3469, 3861], "bonded_neighbours_Å": {"Si81": "O57 1.63, O78 1.65, O113 1.66, F112 1.70, N85 2.05", "N85": "H111 1.02, H114 1.02, Si61 1.76, Si81 2.05", "O113": "H115 0.96, Si81 1.66", "H114": "N85 1.02"}, "bader_charges_e": {"Si81": 3.34, "N85": -1.62, "O113": -1.41, "H114": 0.43, "sum over the atoms from the gas": -0.39}, "gap_eV": {"r²SCAN+rVV10": 6.56, "HSE06-D3(BJ)": 7.61}, "dipole_e_Å": -0.04}]}, "structures": {"about": "Positions in Å of the reacting groups and the atoms that hold them, with the vacuum along +z. The minima and saddles are r²SCAN+rVV10's. The slab is periodic in its plane, so two bonded atoms may be printed a cell apart.", "the path's start": "O57 5.27 11.10 11.66; Si61 7.50 14.08 11.85; O78 3.82 13.15 12.38; Si81 5.13 12.29 12.75; N85 6.51 13.25 12.95; H111 6.92 13.16 13.87; F112 4.85 11.62 14.17; O113 2.42 13.11 15.44; H114 2.22 12.34 14.88; H115 3.38 13.18 15.44", "the saddle": "O57 5.27 11.17 11.66; Si61 7.50 13.99 11.82; O78 3.73 13.01 12.40; Si81 5.00 12.17 12.98; N85 6.67 12.97 12.98; H111 7.34 12.25 13.26; F112 4.77 10.94 14.01; O113 5.00 13.30 14.51; H114 6.12 13.49 13.98; H115 4.39 14.04 14.44", "the path's end": "O57 5.55 11.33 11.70; Si61 7.39 14.20 11.80; O78 3.67 13.04 12.51; Si81 4.90 12.06 13.01; N85 6.11 13.71 12.91; H111 6.48 13.73 13.86; F112 3.91 10.74 13.44; O113 5.51 12.09 14.55; H114 5.41 14.45 12.86; H115 5.19 11.38 15.11"}, "run_times": ["relaxations with the learned potential PET-MAD and D3(BJ) (112 atoms): 49 s on 8 vCPUs (AMD EPYC).", "r²SCAN+rVV10 relaxation, with the learned potential PET-MAD choosing the steps, 10 runs (112 to 115 atoms): 40 to 287 s each on 16 vCPUs (AMD EPYC, AMD EPYC 9755, Intel Xeon 6975P-C, Intel Xeon Platinum 8488C).", "r²SCAN+rVV10 single point, with a search for lower electronic states, 13 runs (112 to 115 atoms): 52 to 110 s each on 16 vCPUs (AMD EPYC, AMD EPYC 9755, Intel Xeon 6975P-C, Intel Xeon Platinum 8488C).", "search for the lowest product with the learned potential PET-MAD and D3(BJ) (115 atoms): 709 s on 16 vCPUs (AMD EPYC).", "search for the step's paths with the learned potential PET-MAD and D3(BJ) (115 atoms): 1,269 s on 16 vCPUs (Intel Xeon).", "starts for a second search with the learned potential PET-MAD and D3(BJ) (115 atoms): 217 s on 8 vCPUs (AMD EPYC).", "searches for saddles and their ends with a learned potential, and not DFT (115 atoms): 21 s on one shared H100.", "single points on a second search's paths with the learned potential PET-MAD and D3(BJ) (115 atoms): 57 s on 4 vCPUs (AMD EPYC).", "r²SCAN+rVV10 relaxation of a molecule in the DFT code, with the learned potential PET-MAD choosing the steps (3 atoms): 12 s on 8 vCPUs (AMD EPYC).", "r²SCAN+rVV10 single point of a molecule in the DFT code, with a search for lower electronic states (3 atoms): 12 s on 8 vCPUs (AMD EPYC).", "r²SCAN+rVV10 search for saddles and their ends in the DFT code, with the learned potential PET-MAD choosing the steps (115 atoms): 1,307 s on 16 vCPUs (Intel Xeon Platinum 8488C).", "first guesses at the step's saddles with the learned potential PET-MAD and D3(BJ) (115 atoms): 229 s on 16 vCPUs (AMD EPYC).", "relaxations with a learned potential, and not DFT (115 atoms): 97 s on one shared H100.", "checks of the proposed structures with the learned potential PET-MAD and D3(BJ) (115 atoms): 18 s on 8 vCPUs (Intel Xeon).", "rev-vdW-DF2 single point of a molecule in the DFT code, with a search for lower electronic states (3 atoms): 13 s on 8 vCPUs (AMD EPYC).", "RPBE single point of a molecule in the DFT code, with a search for lower electronic states (3 atoms): 6 s on 8 vCPUs (AMD EPYC).", "HSE06-D3(BJ) single point of a molecule in the DFT code, with a search for lower electronic states (3 atoms): 12 s on 8 vCPUs (AMD EPYC).", "ωB97M-V single point of a molecule in the DFT code, with a search for lower electronic states (3 atoms): 32 s on 8 vCPUs (AMD EPYC).", "rev-vdW-DF2 single point, with a search for lower electronic states (112 atoms): 106 s on 16 vCPUs (Intel Xeon).", "RPBE single point, with a search for lower electronic states (112 atoms): 28 s on 16 vCPUs (Intel Xeon).", "HSE06-D3(BJ) single point, with a search for lower electronic states (112 atoms): 150 s on 16 vCPUs (AMD EPYC).", "ωB97M-V single point, with a search for lower electronic states (112 atoms): 1,248 s on 16 vCPUs (Intel Xeon).", "rev-vdW-DF2 single points on 3 structures in the DFT code, with a search for lower electronic states (115 atoms): 182 s on 16 vCPUs (AMD EPYC 9755).", "RPBE single points on 3 structures in the DFT code, with a search for lower electronic states (115 atoms): 124 s on 16 vCPUs (AMD EPYC 9755).", "HSE06-D3(BJ) single points on 3 structures in the DFT code, with a search for lower electronic states (115 atoms): 41 s on one H100.", "ωB97M-V single points on 3 structures in the DFT code, with a search for lower electronic states (115 atoms): 80 s on one H100.", "r²SCAN+rVV10 force constants by finite differences in the DFT code, 4 runs (112 to 115 atoms): 342 to 1,029 s each on 16 vCPUs (AMD EPYC, AMD EPYC 9755).", "r²SCAN+rVV10 force constants by finite differences in the DFT code (3 atoms): 34 s on 8 vCPUs (AMD EPYC).", "single points of a molecule or a capped cluster in HSE06-D3(BJ), ωB97M-V, r²SCAN+rVV10, in a triple-zeta basis, in the DFT code, 5 runs (3 to 15 atoms): 4 to 29 s each on 8 vCPUs (AMD EPYC, AMD EPYC 9755, Intel Xeon).", "CCSD(T) of a molecule or a capped cluster in a triple-zeta basis, with MP2 in a quadruple-zeta one, in the DFT code, 4 runs (12 to 15 atoms): 36 to 49 s each on 16 vCPUs (AMD EPYC 9755, Intel Xeon).", "CCSD(T) of a molecule or a capped cluster in a triple-zeta basis, with MP2 in a quadruple-zeta one, in the DFT code (3 atoms): 4 s on 8 vCPUs (AMD EPYC)."]}